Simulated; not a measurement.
{"formula": "YMgZn2", "space_group": "Fm-3m", "property": "orbital make-up of the electronic states", "method": {"name": "r²SCAN, with Löwdin's projections of the states", "program": "our DFT code", "known_error": "In our tests on 61 crystals, our DFT code and VASP agreed within 0.05 eV on a centre and 1 point on a share nine times in ten, but another choice of orbitals often changes a share by 10 to 60% of itself, and typically moves a centre by 0.1 eV, or by 0.3 for an early metal's d and 0.7 for a metal's p."}, "notes": ["Our DFT code projects the states on free atoms' orbitals, made orthogonal by Löwdin's method, and our own script averages over energy, so counts and shares are approximate.", "A shell's centre is the mean energy of the middle 80% of its filled states, over all its element's atoms, and its marks are the means around their 10% and 90% points. Its count includes its share of the bonds, so a formally empty shell has one too.", "In our tests against measurement (in arXiv:1505.05245 and arXiv:2007.11150), r²SCAN put the d states of Zn and Cd 1.6 to 3.2 eV too high.", "Energies are from the Fermi level, and states are counted down to −17 eV. A shell may have gaps between its marks, so its centre is a mean and needn't be a level. Weight in a distant band can pull a mark far out, and the centre too.", "Densities of states are of both spins, and are converged to about 5%, except beside narrow peaks and in dips. Those at the Fermi level are averaged over about 0.1 eV, so beside a steep edge they take in its tail.", "The d shell of Y is wide enough to take in part of the neighbours' states, so its weight in the filled states and at the Fermi level can be too high."], "caution": "Some of these results are doubtful; see the notes after them.", "values": {"filled_shells": {"Y 4d": {"electrons_per_atom": 3.2, "centre_eV": -2.09, "lower_mark_eV": -5.1, "upper_mark_eV": -0.6}, "Zn 3d": {"electrons_per_atom": 10.0, "centre_eV": -7.53, "lower_mark_eV": -7.7, "upper_mark_eV": -7.4}}, "states_at_the_fermi_level_per_eV_per_atom": 0.31, "mean_states_per_eV_per_atom_in_ranges_from_the_fermi_level": {"−1.5 to 0 eV": 0.49, "−0.3 to 0 eV": 0.28, "0 to 0.3 eV": 0.4, "0 to 1.5 eV": 0.33}, "shares_at_the_fermi_level_percent": {"Y 4d": 49, "Zn 3d": 1, "the rest": 50}, "states_at_the_fermi_level_per_eV_per_atom_of_its_element": {"Y 4d": 0.62, "Zn 3d": 0.007}}, "structure": {"cell": {"a": 6.789}, "sites": [["Y", "4a", 0, 0, 0], ["Mg", "4b", 0.5, 0.5, 0.5], ["Zn", "8c", 0.25, 0.25, 0.25]], "relaxed_in": "r²SCAN", "starting_structure": "a calculated one from the Materials Project"}, "ground_state": {"method": "r²SCAN", "program": "our DFT code", "energy_above_hull_meV_per_atom": 0, "magnetic_order": "none"}, "notes_on_the_results": {"notes": ["Within 1.5 eV of the Fermi level the density of states, per eV and atom and averaged over about 0.1 eV, is highest (0.87) at −1.20 eV. It stays above half of that from −1.53 to −0.78 eV, which reaches beyond those 1.5 eV. Within 1.5 eV of the Fermi level it is lowest (0.19) at +0.70 eV.", "The rest of the states lies in shells that aren't named, such as most elements' outer s, or in no orbital, as between the atoms. At the Fermi level it is so large that the named shells are a poor description. Most metals' empty p shells aren't projected on, so their neighbours' counts and shares take in part of that weight."]}, "run_times": {"this_property": ["Our DFT code, r²SCAN single point with density of states (4 atoms, 9×9×9 k-mesh, 17×17×17 k-mesh for the density of states): 10 s on 4 vCPUs (AMD EPYC)."]}}